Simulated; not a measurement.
{"formula": "Ti2Nb3Mo4", "space_group": "P-3m1", "property": "electric field gradients and quadrupole couplings", "method": {"name": "r²SCAN", "program": "dft", "known_error": "In our tests on 74 crystals, 83 quadrupole couplings of various elements lay typically 10% from the measured ones, and within 25% four times in five, though small ones can be far off."}, "notes": ["The gradients are for atoms at rest. Vzz is the tensor's principal value of largest size. A coupling is the size of eQVzz/h, for the isotope's tabulated quadrupole moment Q (Stone, IAEA, INDC(NDS)-0833, 2021). A site's number counts its element's sites in the structure's order."], "caution": "Some of these results are doubtful; see the notes after them.", "values": {"sites": {"Ti": {"Vzz_1e21_V_per_m2": 0.27, "asymmetry": 0.0, "isotope": "49Ti", "quadrupole_coupling_size_MHz": 1.61, "highest_NQR_line_MHz": 0.345}, "Nb1": {"Vzz_1e21_V_per_m2": 2.66, "asymmetry": 0.0, "Vzz_axis": "along c (towards a neighbouring Mo)", "isotope": "93Nb", "quadrupole_coupling_size_MHz": 20.6, "highest_NQR_line_MHz": 3.44}, "Nb2": {"Vzz_1e21_V_per_m2": -1.41, "asymmetry": 0.0, "Vzz_axis": "along c (along its bonds to Mo and Ti)", "isotope": "93Nb", "quadrupole_coupling_size_MHz": 10.9, "highest_NQR_line_MHz": 1.81}, "Mo1": {"Vzz_1e21_V_per_m2": null}, "Mo2": {"Vzz_1e21_V_per_m2": 0.53, "asymmetry": 0.0, "isotope": "95Mo", "quadrupole_coupling_size_MHz": 0.283, "highest_NQR_line_MHz": 0.085}}}, "structure": {"cell": {"a": 4.557, "c": 8.233}, "sites": [["Ti", "2d", "1/3", "2/3", 0.2161], ["Nb", "1a", 0, 0, 0], ["Nb", "2d", "1/3", "2/3", 0.5695], ["Mo", "2c", 0, 0, 0.3368], ["Mo", "2d", "1/3", "2/3", 0.8907]], "relaxed_in": "r²SCAN", "starting_structure": "a calculated one from the Alexandria database"}, "ground_state": {"method": "r²SCAN", "program": "dft", "energy_above_hull_meV_per_atom": 22, "magnetic_order": "none"}, "notes_on_the_results": {"notes": ["In 10²¹ V/m², Vzz comes out as +0.13 (asymmetry 0.00) at Mo1. That isn't given as a value, since it changes much with the k-points.", "By Löwdin's projections, Nb1's d orbitals hold 4.34 electrons, and dxy + dx²−y² − (dxz + dyz)/2 − dz² is +0.03, with z along the axis of Vzz; Nb2's d orbitals hold 4.38 electrons, and dxy + dx²−y² − (dxz + dyz)/2 − dz² is −0.03, with z along the axis of Vzz. These counts move charge from anions to cations, so they compare only between sites with like neighbours, and to about 0.03 electron. A positive imbalance makes Vzz more positive, but uneven p orbitals, which aren't counted, often outweigh it.", "At Ti and Mo2, a coarser mesh of k-points may change the gradient by up to a quarter, or by 0.04 × 10²¹ V/m² where it is small."]}, "run_times": {"this_property": ["r²SCAN single point with electric field gradients, 2 runs (9 atoms): 9 s (1,536 k-points) and 17 s (3,240 k-points) on 16 vCPUs (AMD EPYC).", "r²SCAN single point (9 atoms, 726 k-points): 23 s on 4 vCPUs (AMD EPYC).", "Together these used 8.5 vCPU-minutes."]}}